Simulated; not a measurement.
{"formula": "KLaHgBr6", "space_group": "P-31c", "property": "Bader charges", "method": {"name": "r²SCAN+rVV10, with Bader's analysis of the density", "program": "our DFT code", "known_error": "In our tests on over 100 crystals, our DFT code's and VASP's mean charges of an element differed by 0.01 e in the median, and by about 0.3 e at most, in perchlorates, where our DFT code's match a calculation with all the electrons."}, "notes": ["A Bader charge is not an oxidation state: in a salt it's usually smaller, and in an alloy it also counts how the atoms share the space.", "Our own script averages the atoms' charges, and gives any maximum of the density on a bond between two like atoms of a non-metal or metalloid to those atoms.", "The values leave out spin–orbit coupling.", "The remaining notes are on the crystal's structure and ground state.", "The gap of a halide in r²SCAN+rVV10 is typically 25 to 35% too narrow, by our tests."], "structure": {"cell": {"a": 7.378, "c": 13.822}, "sites": [["K", "2b", 0, 0, 0], ["La", "2c", "1/3", "2/3", 0.25], ["Hg", "2d", "2/3", "1/3", 0.25], ["Br", "12i", 0.0131, 0.3718, 0.6289]], "relaxed_in": "r²SCAN+rVV10", "starting_structure": "a calculated one from the Alexandria database"}, "values": {"mean_charges_e": {"K": 0.86, "La": 2.03, "Hg": 0.8, "Br": -0.61}, "mean_basin_volumes_Å3": {"K": 22.2, "La": 21.8, "Hg": 21.1, "Br": 42.2}}, "ground_state": {"method": "r²SCAN+rVV10", "program": "our DFT code", "energy_above_hull_meV_per_atom": 85, "magnetic_order": "none"}, "notes_on_the_results": {"notes": ["The basins leave out 2% of the cell, where the density is under 0.001 electrons per bohr³."]}, "run_times": {"this_property": ["Our DFT code, r²SCAN+rVV10 single point with Bader charges (18 atoms, 75 k-points): 15 s on 16 vCPUs (Intel Xeon)."]}}